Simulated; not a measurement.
{"formula": "Hf3Ni2Cu3", "space_group": "P-62m", "property": "Bader charges", "method": {"name": "r²SCAN, with Bader's analysis of the density", "program": "our DFT code", "known_error": "In our tests on over 100 crystals, our DFT code's and VASP's mean charges of an element differed by 0.01 e in the median, and by about 0.3 e at most, in perchlorates, where our DFT code's match a calculation with all the electrons."}, "notes": ["A Bader charge is not an oxidation state: in a salt it's usually smaller, and in an alloy it also counts how the atoms share the space.", "Our own script averages the atoms' charges, and gives any maximum of the density on a bond between two like atoms of a non-metal or metalloid to those atoms.", "Electrons between the atoms, as in an electride, count as an atom's unless the density has a maximum there.", "The values leave out spin–orbit coupling."], "structure": {"cell": {"a": 6.577, "c": 3.276}, "sites": [["Hf", "3f", 0.4035, 0, 0], ["Ni", "2d", "1/3", "2/3", 0.5], ["Cu", "3g", 0.7692, 0, 0.5]], "relaxed_in": "r²SCAN", "starting_structure": "a calculated one from the Alexandria database"}, "values": {"mean_charges_e": {"Hf": 1.57, "Ni": -1.33, "Cu": -0.68}, "mean_basin_volumes_Å3": {"Hf": 13.8, "Ni": 15.8, "Cu": 16.6}}, "ground_state": {"method": "r²SCAN", "program": "our DFT code", "energy_above_hull_meV_per_atom": 61, "magnetic_order": "none"}, "run_times": {"this_property": ["Our DFT code, r²SCAN single point with Bader charges (8 atoms, 960 k-points): 53 s on 4 vCPUs (AMD EPYC)."]}}